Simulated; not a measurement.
{"formula": "LaAu2Ge3", "space_group": "I4/mmm", "property": "Bader charges", "method": {"name": "r²SCAN, with Bader's analysis of the density", "program": "our DFT code", "known_error": "In our tests on over 100 crystals, our DFT code's and VASP's mean charges of an element differed by 0.01 e in the median, and by about 0.3 e at most, in perchlorates, where our DFT code's match a calculation with all the electrons."}, "notes": ["Sites are numbered by element in the order of the structure's list, and are given only where an element's atoms differ by 0.05 e or more.", "A Bader charge is not an oxidation state: in a salt it's usually smaller, and in an alloy it also counts how the atoms share the space.", "Our own script averages the atoms' charges, and gives any maximum of the density on a bond between two like atoms of a non-metal or metalloid to those atoms.", "Electrons between the atoms, as in an electride, count as an atom's unless the density has a maximum there.", "The values leave out spin–orbit coupling."], "values": {"mean_charges_e": {"La": 1.62, "Au": -0.87, "Ge": 0.04}, "charges_of_unlike_sites_e": {"Au1": -0.73, "Au2": -1.01}, "mean_basin_volumes_Å3": {"La": 22.2, "Au": 23.1, "Ge": 19.5}}, "structure": {"cell": {"a": 4.418, "c": 26.006}, "sites": [["La", "4e", 0, 0, 0.1494], ["Au", "4d", 0, 0.5, 0.25], ["Au", "4e", 0, 0, 0.4012], ["Ge", "4e", 0, 0, 0.3047], ["Ge", "8g", 0, 0.5, 0.0475]], "relaxed_in": "r²SCAN", "starting_structure": "a calculated one from the Alexandria database"}, "ground_state": {"method": "r²SCAN", "program": "our DFT code", "energy_above_hull_meV_per_atom": 81, "magnetic_order": "none"}, "run_times": {"this_property": ["Our DFT code, r²SCAN single point with Bader charges (12 atoms, 400 k-points): 64 s on 4 vCPUs (Intel Xeon)."]}}